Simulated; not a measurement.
{"formula": "Y5Os2O12", "space_group": "C2/m", "property": "orbital make-up of the electronic states", "method": {"name": "r²SCAN, with Löwdin's projections of the states", "program": "our DFT code", "known_error": "In our tests on 61 crystals, our DFT code and VASP agreed within 0.05 eV on a centre and 1 point on a share nine times in ten, but another choice of orbitals often changes a share by 10 to 60% of itself, and typically moves a centre by 0.1 eV, or by 0.3 for an early metal's d and 0.7 for a metal's p."}, "notes": ["Our DFT code projects the states on free atoms' orbitals, made orthogonal by Löwdin's method, and our own script averages over energy, so counts and shares are approximate.", "A shell's centre is the mean energy of the middle 80% of its filled states, over all its element's atoms, and its marks are the means around their 10% and 90% points. Its count includes its share of the bonds, so a formally empty shell has one too.", "What a shell has below the lowest energy that is counted, as in the 2s bands of N, O and F, is left out, so its count can be short.", "Energies are from the valence-band top, and states are counted down to −12 eV. A shell may have gaps between its marks, so its centre is a mean and needn't be a level. Weight in a distant band can pull a mark far out, and the centre too.", "The shares of the highest filled and the lowest empty state are means over any states that are degenerate with them. Those within 0.3 eV can differ, since a flatter band nearby can outweigh that state.", "The rest of the states lies in shells that aren't named, such as most elements' outer s, or in no orbital, as between the atoms. Most metals' empty p shells aren't projected on, so their neighbours' counts and shares take in part of that weight.", "The d shell of Y is wide enough to take in part of the neighbours' states, so its weight in the filled states can be too high.", "These states are calculated without spin–orbit coupling, which would split Os 5d.", "The remaining notes are on the crystal's structure and ground state.", "The magnetic orders were compared without spin–orbit coupling, which is strong on Os, and can change which is lowest.", "r²SCAN can choose the wrong magnetic order, or give one to a crystal that really has none."], "caution": "The crystal's structure or ground state is in some doubt; see the notes after the results.", "values": {"filled_shells": {"Y 4d": {"electrons_per_atom": 1.2, "centre_eV": -3.88, "lower_mark_eV": -6.4, "upper_mark_eV": -2.3}, "Os 5d": {"electrons_per_atom": 5.5, "centre_eV": -4.75, "lower_mark_eV": -7.8, "upper_mark_eV": -0.3}, "O 2p": {"electrons_per_atom": 4.9, "centre_eV": -3.86, "lower_mark_eV": -6.8, "upper_mark_eV": -2.0}}, "shares_within_0.3_eV_of_the_valence_band_top_percent": {"Os 5d": 56, "O 2p": 37, "Y 4d": 4, "the rest": 3}, "shares_within_0.3_eV_of_the_conduction_band_bottom_percent": {"Os 5d": 65, "O 2p": 31, "Y 4d": 2, "the rest": 2}, "shares_of_the_highest_filled_state_percent": {"Os 5d": 55, "O 2p": 39, "Y 4d": 4, "the rest": 3}, "shares_of_the_lowest_empty_state_percent": {"Os 5d": 66, "O 2p": 29, "Y 4d": 3, "the rest": 2}}, "structure": {"cell": {"a": 12.459, "b": 5.627, "c": 7.448, "beta": 107.7}, "sites": [["Y", "2a", 0, 0, 0], ["Y", "4i", 0.302, 0, 0.1415], ["Y", "4i", 0.3118, 0, 0.6711], ["Os", "4h", 0, 0.2201, 0.5], ["O", "4i", 0.0008, 0, 0.2962], ["O", "4i", 0.4988, 0, 0.3257], ["O", "8j", 0.1533, 0.2517, 0.0734], ["O", "8j", 0.165, 0.2504, 0.5844]], "relaxed_in": "r²SCAN", "starting_structure": "a calculated one from the Open Quantum Materials Database"}, "ground_state": {"method": "r²SCAN", "program": "our DFT code", "energy_above_hull_meV_per_atom": 7, "magnetic_order": "antiferromagnetic"}, "notes_on_the_results": {"notes": ["The remaining notes are on the crystal's structure and ground state.", "Without a U, the gap in r²SCAN of a compound with moments on an open d shell can be several times too narrow."]}, "run_times": {"this_property": ["Our DFT code, r²SCAN single point with density of states (38 atoms, 60 k-points, 432-point k-mesh for the density of states, spin-polarised): 5.7 min on 16 vCPUs (Intel Xeon)."]}}